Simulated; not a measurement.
{"material": "amorphous SiO₂/largely crystalline HfO₂ with an oxide layer of 75% La and 25% B", "family": "dipole layers between amorphous silica and largely crystalline hafnia", "design": {"dopant": "B", "codopant": "La", "share": 75}, "added_cations_1e14_per_cm2": {"B": 1.81, "La": 5.44}, "method": "Learned potentials made this structure. NEP89 quenched the two films, and PET-MAD relaxed them, and then, with every mass set to 25 u, melted the middle of the stack at 5000 K, held it at 3200 K for 4.5 ps, cooled it to 1400 K in 9 ps and then to 100 K, and relaxed it. r²SCAN at 500 eV (PAW, Γ point, dipole correction) then relaxed it for up to 12 steps, towards 0.12 eV/Å. Atoms tagged 0 stayed where the potentials put them, and those tagged 2 moved as one body. The undoped stacks' and crystalline oxides' values were calculated beforehand in the DFT code, with the same PAW files. A threshold shift is the vacuum step of a blank, which is the same stack with a layer of HfO₂, less this stack's.", "check_against_measurements": "This method missed its check: for six elements, differences between mean shifts were 0.32 V off, where 0.25 was allowed and predicting no change gives 0.44. That supports a large change's direction, and not its size. The other quantities are unchecked.", "limits": "There is no silicon channel, gate metal or fixed charge, and the layer was put at the interface by hand. The potentials have no explicit long-range electrostatics. PET-MAD's energies favour large dipoles more than r²SCAN's do, so it probably exaggerates differences between layers. The slab's free faces can set its gap. The melt's height is fixed by an assumed volume for each oxide, which the added thickness mostly repeats.", "note": "This is one small glass. Its step scatters from glass to glass by 0.6 to 1.2 V, depending on the layer, so only the mean of many is a prediction. A state's shares are as the DFT code divides it among the atoms, and another division would give other shares.", "zero_of_the_shifts": "The blank only adds HfO₂ to HfO₂, which should shift nothing, yet its vacuum step lies 0.26 ± 0.05 V from that of the stack with no layer, for an unknown cause. So the zero of these shifts is unsure by about that much, and those from the blank were mostly more negative than the measured ones.", "threshold_shift_of_all_cells_V": {"mean": -0.609, "standard_error": 0.068, "cells": 127, "mean_from_the_stack_with_no_layer": -0.345}, "r2SCAN": {"vacuum_step_hafnia_less_silica_eV": 0.128, "slab_gap_eV": 3.851, "highest_filled_state_shares": {"Si": 0.01, "O": 0.94, "Hf": 0.01, "La": 0.02, "B": 0.02}, "lowest_empty_state_shares": {"Si": 0.23, "O": 0.62, "Hf": 0.0, "La": 0.14, "B": 0.0}, "threshold_shift_V": -1.96, "largest_force_left_eV_per_angstrom": 0.078, "dopants": {"B": {"effective_coordination_number": 2.93, "oxygen_bond_angstrom": 1.379, "share_of_its_oxygens_on_Si": 0.5, "share_of_its_oxygens_on_Hf": 0.17}, "La": {"effective_coordination_number": 4.71, "oxygen_bond_angstrom": 2.402, "share_of_its_oxygens_on_Si": 0.33, "share_of_its_oxygens_on_Hf": 0.52}}, "Si_O_Si_bridges": 44, "oxygens_on_one_Si": 8, "O_O_bonds": 0}, "structure_from_the_learned_potentials": {"cell_angstrom": [10.5, 10.5, 29.0], "elements": "Si O O O O Si O Si O O O O O O O O Si O O O O Si Si O Si Si Si Si O O O O O O O O O Si O O O Si Si O O O Si O Si Si Si Si O O Si O O O O O O O Si Si O O Si Si O Si O O Hf O O O Hf O O Hf O Hf Hf Hf O O O Hf Hf Hf O O O O O O O O O O O Hf O Hf Hf O O O Hf Hf O Hf O Hf O O O O O Hf Hf O O O O O Hf O O O O Hf Hf O Hf O O O O O O O Hf Hf O O La La O O O La B O La La B O O O O O O La", "tags": "11111001100110100000000001110111011111111100100110011011011010110000000121211111112121121212121212212222112111111121222221222111221221112222122211111111111111111111", "positions_angstrom": [[1.838, 8.994, 10.908], [7.311, 4.856, 11.664], [7.879, 10.393, 13.303], [2.899, 7.576, 10.822], [4.188, 10.417, 10.428], [8.188, 0.898, 6.721], [1.486, 5.811, 5.072], [4.694, 0.77, 11.756], [2.155, 9.369, 12.422], [5.612, 6.841, 7.068], [10.018, 4.666, 8.331], [8.182, 3.282, 9.799], [9.251, 5.352, 13.259], [2.063, 1.444, 7.692], [8.693, 9.347, 10.307], [3.98, 1.221, 5.743], [5.26, 0.381, 6.314], [0.76, 6.857, 7.387], [5.217, 0.581, 7.914], [10.128, 4.132, 5.825], [8.543, 2.496, 7.047], [6.962, 6.324, 7.867], [1.515, 7.2, 5.981], [6.756, 0.891, 5.909], [4.861, 9.972, 9.023], [2.298, 6.038, 10.974], [9.518, 2.58, 10.497], [7.568, 1.268, 12.487], [9.312, 0.175, 5.746], [5.498, 3.572, 10.422], [8.723, 6.976, 11.323], [3.474, 4.979, 11.377], [3.102, 7.544, 6.195], [0.446, 8.18, 10.695], [4.991, 1.992, 14.996], [3.796, 2.143, 11.709], [6.238, 9.32, 9.613], [0.172, 4.734, 12.626], [1.678, 10.218, 9.802], [10.436, 1.714, 9.406], [6.634, 5.501, 9.214], [5.888, 3.082, 14.257], [1.259, 4.335, 5.785], [4.125, 8.691, 8.329], [1.664, 5.598, 9.596], [7.865, 5.227, 7.001], [2.407, 1.551, 6.062], [9.687, 8.929, 12.858], [7.976, 6.084, 12.457], [0.943, 5.465, 8.208], [9.067, 4.085, 7.08], [7.731, 9.169, 9.02], [5.06, 3.903, 13.086], [0.387, 9.993, 7.611], [9.49, 8.382, 11.315], [0.99, 4.137, 13.876], [1.448, 0.438, 5.366], [8.904, 1.563, 11.612], [7.256, 2.436, 13.557], [7.754, 7.709, 8.3], [10.353, 3.695, 11.387], [8.077, 10.421, 8.066], [6.942, 4.273, 10.223], [4.419, 3.654, 11.642], [0.643, 8.482, 5.428], [5.111, 9.277, 5.989], [0.287, 9.986, 5.988], [4.492, 8.036, 6.873], [2.027, 2.975, 5.328], [0.948, 0.635, 8.612], [1.867, 4.512, 7.288], [1.116, 5.958, 12.083], [8.43, 9.742, 22.39], [8.057, 2.479, 16.523], [4.549, 9.735, 23.876], [6.233, 4.242, 18.613], [10.147, 0.934, 19.78], [8.733, 0.829, 18.305], [8.694, 9.739, 20.285], [2.064, 6.347, 18.613], [7.25, 6.095, 16.64], [4.746, 7.989, 19.76], [0.595, 0.98, 23.487], [2.111, 9.642, 18.209], [7.314, 0.993, 22.107], [3.646, 5.001, 18.043], [0.916, 4.793, 18.055], [5.846, 0.988, 23.5], [7.38, 6.285, 18.636], [3.187, 6.226, 22.396], [3.335, 9.684, 20.184], [1.74, 9.728, 23.914], [0.745, 9.757, 19.878], [4.549, 6.23, 23.877], [3.348, 6.257, 20.271], [1.741, 6.225, 23.914], [4.707, 10.312, 13.051], [6.994, 6.242, 23.928], [1.744, 2.727, 23.913], [0.705, 6.274, 20.11], [4.599, 4.485, 21.912], [0.597, 7.978, 23.491], [4.595, 0.983, 21.915], [0.596, 4.478, 23.49], [9.591, 1.099, 16.417], [6.845, 10.105, 16.655], [4.552, 2.737, 23.869], [5.881, 6.269, 20.074], [7.567, 2.733, 18.47], [10.04, 8.03, 19.785], [0.667, 2.679, 19.603], [4.545, 0.866, 19.768], [0.107, 2.695, 16.068], [10.157, 4.489, 19.737], [9.842, 0.992, 21.903], [3.767, 2.767, 20.159], [9.846, 7.987, 21.907], [4.599, 7.978, 21.918], [9.799, 9.742, 23.861], [5.846, 4.488, 23.502], [8.432, 6.241, 22.396], [1.122, 6.212, 15.08], [7.317, 7.99, 22.11], [6.995, 2.739, 23.922], [6.992, 9.739, 23.919], [5.856, 9.702, 19.956], [4.645, 4.626, 19.774], [3.415, 7.935, 18.187], [2.068, 0.978, 22.099], [9.8, 6.236, 23.869], [8.776, 4.558, 18.24], [8.43, 2.742, 22.391], [3.185, 9.729, 22.397], [0.661, 0.644, 17.706], [7.297, 9.631, 18.517], [3.529, 0.718, 18.012], [9.844, 4.49, 21.906], [2.072, 7.977, 22.106], [7.317, 4.495, 22.111], [2.068, 4.478, 22.1], [8.642, 2.742, 20.222], [9.802, 2.738, 23.863], [5.848, 7.985, 23.504], [3.185, 2.73, 22.392], [6.163, 1.401, 18.782], [2.754, 4.495, 15.499], [4.902, 8.049, 12.581], [2.025, 2.894, 17.382], [6.072, 7.901, 18.197], [4.083, 7.65, 14.518], [9.75, 10.229, 14.829], [8.779, 4.604, 15.806], [9.096, 9.877, 13.699], [8.596, 8.013, 18.376], [4.948, 5.88, 16.043], [4.818, 10.413, 15.807], [1.673, 4.976, 14.854], [6.397, 4.279, 15.183], [2.456, 9.624, 16.149], [6.284, 1.124, 11.512], [0.859, 7.931, 18.104], [8.704, 6.218, 20.262], [6.896, 6.923, 13.257], [1.561, 8.417, 14.552]]}, "structure_after_r2SCAN": {"cell_angstrom": [10.5, 10.5, 29.0], "elements": "Si O O O O Si O Si O O O O O O O O Si O O O O Si Si O Si Si Si Si O O O O O O O O O Si O O O Si Si O O O Si O Si Si Si Si O O Si O O O O O O O Si Si O O Si Si O Si O O Hf O O O Hf O O Hf O Hf Hf Hf O O O Hf Hf Hf O O O O O O O O O O O Hf O Hf Hf O O O Hf Hf O Hf O Hf O O O O O Hf Hf O O O O O Hf O O O O Hf Hf O Hf O O O O O O O Hf Hf O O La La O O O La B O La La B O O O O O O La", "tags": "11111001100110100000000001110111011111111100100110011011011010110000000121211111112121121212121212212222112111111121222221222111221221112222122211111111111111111111", "positions_angstrom": [[1.818, 9.009, 10.886], [7.32, 4.793, 11.596], [7.837, 10.336, 13.099], [2.889, 7.616, 10.774], [4.164, 10.422, 10.405], [8.188, 0.898, 6.721], [1.486, 5.811, 5.072], [4.656, 0.844, 11.693], [2.114, 9.388, 12.391], [5.612, 6.841, 7.068], [10.018, 4.666, 8.331], [8.142, 3.27, 9.682], [9.236, 5.381, 13.139], [2.063, 1.444, 7.692], [8.679, 9.35, 10.301], [3.98, 1.221, 5.743], [5.26, 0.381, 6.314], [0.76, 6.857, 7.387], [5.217, 0.581, 7.914], [10.128, 4.132, 5.825], [8.543, 2.496, 7.047], [6.962, 6.324, 7.867], [1.515, 7.2, 5.981], [6.756, 0.891, 5.909], [4.861, 9.972, 9.023], [2.304, 6.078, 10.942], [9.483, 2.598, 10.408], [7.535, 1.255, 12.364], [9.312, 0.175, 5.746], [5.447, 3.583, 10.317], [8.74, 6.928, 11.182], [3.477, 5.032, 11.344], [3.102, 7.544, 6.195], [0.437, 8.2, 10.618], [5.051, 2.259, 15.05], [3.736, 2.192, 11.606], [6.232, 9.316, 9.601], [0.144, 4.76, 12.499], [1.681, 10.244, 9.79], [10.42, 1.728, 9.337], [6.609, 5.512, 9.197], [5.993, 3.191, 14.166], [1.259, 4.335, 5.785], [4.125, 8.691, 8.329], [1.705, 5.61, 9.559], [7.865, 5.227, 7.001], [2.407, 1.551, 6.062], [9.656, 8.86, 12.819], [7.95, 6.074, 12.327], [0.943, 5.465, 8.208], [9.067, 4.085, 7.08], [7.726, 9.169, 9.019], [5.093, 3.906, 12.976], [0.387, 9.993, 7.611], [9.485, 8.344, 11.265], [1.003, 4.122, 13.685], [1.448, 0.438, 5.366], [8.876, 1.578, 11.507], [7.255, 2.39, 13.46], [7.754, 7.709, 8.3], [10.317, 3.74, 11.25], [8.077, 10.421, 8.066], [6.909, 4.245, 10.159], [4.399, 3.688, 11.567], [0.643, 8.482, 5.428], [5.111, 9.277, 5.989], [0.287, 9.986, 5.988], [4.492, 8.036, 6.873], [2.027, 2.975, 5.328], [0.948, 0.635, 8.612], [1.867, 4.512, 7.288], [1.082, 6.012, 11.997], [8.348, 9.918, 22.148], [8.124, 2.691, 16.295], [4.467, 9.911, 23.634], [6.139, 4.421, 18.301], [10.058, 1.102, 19.552], [8.673, 0.991, 18.04], [8.615, 9.926, 20.04], [1.984, 6.516, 18.378], [7.287, 6.298, 16.432], [4.676, 8.151, 19.53], [0.513, 1.157, 23.245], [2.037, 9.808, 18.037], [7.233, 1.169, 21.865], [3.569, 5.17, 17.819], [0.822, 4.965, 17.835], [5.765, 1.164, 23.259], [7.326, 6.464, 18.426], [3.105, 6.402, 22.154], [3.262, 9.869, 19.944], [1.658, 9.904, 23.673], [0.665, 9.915, 19.672], [4.468, 6.406, 23.636], [3.28, 6.418, 20.029], [1.66, 6.402, 23.673], [4.668, 10.449, 13.024], [6.913, 6.418, 23.687], [1.663, 2.903, 23.672], [0.646, 6.459, 19.884], [4.518, 4.662, 21.671], [0.516, 8.155, 23.25], [4.514, 1.159, 21.673], [0.515, 4.655, 23.248], [9.616, 1.296, 16.199], [6.735, 10.249, 16.436], [4.47, 2.914, 23.628], [5.818, 6.424, 19.852], [7.509, 2.908, 18.202], [9.966, 8.202, 19.556], [0.598, 2.854, 19.409], [4.494, 1.043, 19.541], [0.176, 2.858, 15.87], [10.1, 4.658, 19.531], [9.76, 1.169, 21.661], [3.694, 2.944, 19.888], [9.765, 8.163, 21.666], [4.518, 8.154, 21.676], [9.718, 9.918, 23.619], [5.764, 4.664, 23.261], [8.351, 6.418, 22.154], [0.928, 6.127, 14.993], [7.236, 8.166, 21.868], [6.913, 2.916, 23.681], [6.91, 9.916, 23.678], [5.778, 9.875, 19.71], [4.589, 4.799, 19.534], [3.336, 8.109, 17.974], [1.987, 1.154, 21.857], [9.719, 6.413, 23.627], [8.699, 4.733, 18.07], [8.349, 2.919, 22.15], [3.104, 9.905, 22.156], [0.623, 0.828, 17.536], [7.23, 9.805, 18.282], [3.463, 0.889, 17.787], [9.762, 4.666, 21.665], [1.991, 8.153, 21.864], [7.235, 4.671, 21.87], [1.987, 4.654, 21.859], [8.559, 2.895, 19.97], [9.721, 2.914, 23.621], [5.766, 8.162, 23.263], [3.103, 2.906, 22.15], [6.103, 1.589, 18.554], [2.747, 4.568, 15.296], [4.88, 8.147, 12.521], [2.042, 3.05, 17.264], [6.006, 8.054, 17.986], [3.98, 7.64, 14.378], [9.702, 10.358, 14.656], [8.966, 4.858, 15.701], [9.056, 9.889, 13.57], [8.538, 8.196, 18.139], [5.014, 5.902, 15.865], [4.707, 10.624, 15.664], [1.616, 4.966, 14.7], [6.593, 4.472, 14.897], [2.348, 9.763, 15.961], [6.242, 1.163, 11.389], [0.78, 8.102, 17.849], [8.643, 6.416, 20.032], [6.861, 6.974, 13.044], [1.489, 8.407, 14.515]]}, "run_times": ["melt and quench of 2 cells with the learned potential PET-MAD, 64 runs (164 atoms): 2,073 to 5,187 s each on 4 vCPUs (AMD EPYC, Intel Xeon).", "r²SCAN relaxation, 127 runs (164 atoms): 141 to 1,256 s each on 16 vCPUs (AMD EPYC, Intel Xeon).", "HSE06 single point, 4 runs (164 atoms): 614 to 1,033 s each on 16 vCPUs (Intel Xeon)."]}